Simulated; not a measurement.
{"formula": "Ag2BiCuF8", "space_group": "P-1", "property": "Bader charges", "method": {"name": "r²SCAN+U (U = 3 eV on Cu), with Bader's analysis of the density", "program": "our DFT code", "known_error": "In our tests on over 100 crystals, our DFT code's and VASP's mean charges of an element differed by 0.01 e in the median, and by about 0.3 e at most, in perchlorates, where our DFT code's match a calculation with all the electrons."}, "notes": ["A Bader charge is not an oxidation state: in a salt it's usually smaller, and in an alloy it also counts how the atoms share the space.", "Our own script averages the atoms' charges, and gives any maximum of the density on a bond between two like atoms of a non-metal or metalloid to those atoms.", "Electrons between the atoms, as in an electride, count as an atom's unless the density has a maximum there.", "The values leave out spin–orbit coupling.", "The remaining notes are on the crystal's structure and ground state.", "r²SCAN+U can choose the wrong magnetic order, or give one to a crystal that really has none."], "caution": "The crystal's structure or ground state is in some doubt; see the notes after the results.", "structure": {"cell": {"a": 4.027, "b": 5.329, "c": 7.879, "alpha": 88.43, "beta": 89.54, "gamma": 86.57}, "sites": [["Ag", "2i", 0.4687, 0.4884, 0.2694], ["Bi", "1a", 0, 0, 0], ["Cu", "1b", 0, 0, 0.5], ["F", "2i", 0.0407, 0.1448, 0.2814], ["F", "2i", 0.0371, 0.3371, 0.8137], ["F", "2i", 0.3781, 0.7621, 0.4733], ["F", "2i", 0.4961, 0.7703, 0.9479]], "relaxed_in": "r²SCAN+U (U = 3 eV on Cu)", "starting_structure": "a calculated one from the Alexandria database"}, "values": {"mean_charges_e": {"Ag": 1.07, "Bi": 2.29, "Cu": 1.41, "F": -0.73}, "mean_basin_volumes_Å3": {"Ag": 17.0, "Bi": 16.2, "Cu": 11.3, "F": 13.4}}, "ground_state": {"method": "r²SCAN+U", "program": "our DFT code", "energy_above_hull_meV_per_atom": 55, "magnetic_order": "ferrimagnetic"}, "notes_on_the_results": {"notes": ["The remaining notes are on the crystal's structure and ground state.", "The ground state's Fermi level lies about 0.2 eV below a gap of about 1.5 eV, with 1 hole between them for every 12 atoms.", "The crystal comes out as a metal with its U, which suits insulators: a U favours moments, and an order of charges or orbitals that would open a gap can be missed."]}, "run_times": {"this_property": ["Our DFT code, r²SCAN+U single point with Bader charges (12 atoms, 560 k-points, spin-polarised): 87 s on 16 vCPUs (AMD EPYC)."]}}